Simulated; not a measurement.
{"material": "amorphous Hf₃₉Y₂₃Ta₂₂Zr₁₆ oxide", "family": "amorphous high-κ oxides", "design": {"base": "Hf", "second": "Zr", "second_percent": 16, "third": "Ta", "third_percent": 22, "fourth": "Y", "fourth_percent": 23, "nitrogen": 0}, "nominal_atomic_percent": {"Hf": 13.02, "O": 66.61, "Ta": 7.35, "Y": 7.68, "Zr": 5.34}, "method": "The learned potential PET-MAD-S 1.6 cooled 6 melts of about 100 atoms (starting temperature 4200 to 4500 K) at 93 to 99 K/ps, with its pressure corrected to DFT's, to 45% of their starting temperature, and then to 300 K in a few ps. r²SCAN+rVV10 then relaxed each glass's atoms and volume at 0 K. Springs kept the hot anions from pairing. So fast a quench leaves more disorder than a real glass has, and the composition may really crystallise or unmix. VASP then calculated the cells in r²SCAN+rVV10 at one k-point, without spin. A cell counts as relaxed if no force is over 0.15 eV/Å. A learned potential proposes how the ions follow a strain or a field, and directions in which it slides are pinned. That can leave one cell's modulus a fifth too high. The moduli are Voigt's averages, an upper bound. Neighbours are counted within 1.32 times the cation's usual distance to its three nearest anions, and their means are over the cations. The mean bond length averages each kind of bond's median. The formation energy is from the elements' crystals and molecules, whose runs had their own cutoff and k-meshes, with no correction. The electrons' responses are plain r²SCAN's. The spectrum is of independent electrons on a finer mesh, with the empty bands raised by HSE06's shift. Tauc's line is fitted where α is 30,000 to 200,000 per cm, and no gap is given where it ends well below the cells' lowest transitions. The index is at 633 nm, from ε∞ in a finite field, with that spectrum's dispersion.", "check_against_measurements": {"summary": "Against measurements on dense films and bulk glasses of oxides and oxynitrides, this method's mean error, and its root-mean-square error in a change, were: density 1% low and 5% (45 cases); Young's modulus 18% low and 21% (29 cases); index 1% high and 3% (34 cases); dielectric constant κ 3% low and 37% (76 cases); Tauc gap 13% low and 23% (31 cases, and 1 with no value). Over amorphous materials of all sorts, they were 1% high and 2% for 50 bond lengths, and 1% high and 13% for 53 coordination numbers. No formation energy or thermal conductivity was compared.", "properties": {"density": {"bar": "met", "least_change_taken_as_resolved": "12%"}, "Young's modulus": {"bar": "missed, with an error in a change of 21% (23% among films), against a bar of 11% and 64% for predicting no change", "least_change_taken_as_resolved": "26%"}, "refractive index": {"bar": "missed, with an error in a change of 4.1% among films, against a bar of 3.5% and 19% for predicting no change", "least_change_taken_as_resolved": "7%"}, "dielectric constant κ": {"bar": "missed, with an error in a change of 37% (45% among films), against a bar of 15% and 90% for predicting no change", "least_change_taken_as_resolved": "57%"}, "Tauc gap": {"bar": "missed, with an error in a change of 23%, against a bar of 9% and 39% for predicting no change", "least_change_taken_as_resolved": "26%"}, "mean bond length": {"bar": "missed, with an error in a change of 2.7% among films, against a bar of 2% and 22% for predicting no change", "least_change_taken_as_resolved": "4%"}, "mean coordination number": {"bar": "missed, with an error in a change of 13% (15% among films), against a bar of 10% and 69% for predicting no change", "least_change_taken_as_resolved": "17%"}}}, "density_g_per_cm3": {"mean": 7.599, "standard_error": 0.083, "cells": 6}, "youngs_modulus_gpa": {"mean": 127.343, "standard_error": 7.235, "cells": 6}, "refractive_index": {"mean": 2.103, "standard_error": 0.014, "cells": 4}, "static_dielectric_constant": {"mean": 20.35, "standard_error": 0.116, "cells": 4}, "tauc_gap_ev": {"mean": 4.941, "standard_error": 0.042, "cells": 4}, "mean_coordination": {"mean": 6.37, "standard_error": 0.071, "cells": 6}, "mean_bond_length_angstrom": {"mean": 2.134, "standard_error": 0.004, "cells": 6}, "formation_energy_ev_per_atom": {"mean": -3.591, "standard_error": 0.01, "cells": 6}, "reuss_lower_bound_on_youngs_modulus_gpa": 118.779, "neighbours": {"Hf": {"O": {"number": 6.397, "median_distance_angstrom": 2.107}}, "O": {"Hf": {"number": 1.251, "median_distance_angstrom": 2.107}, "Ta": {"number": 0.642, "median_distance_angstrom": 1.976}, "Y": {"number": 0.794, "median_distance_angstrom": 2.319}, "Zr": {"number": 0.506, "median_distance_angstrom": 2.113}}, "Ta": {"O": {"number": 5.818, "median_distance_angstrom": 1.976}}, "Y": {"O": {"number": 6.891, "median_distance_angstrom": 2.319}}, "Zr": {"O": {"number": 6.312, "median_distance_angstrom": 2.113}}}, "spectrum": {"note": "Near and below the gap it includes the defect states that so fast a quench leaves.", "photon_energy_ev": [3.9, 4.4, 4.9, 5.4, 5.9, 6.4, 6.9, 7.4, 7.9], "epsilon_2": [0.0, 0.0, 0.037, 0.306, 1.128, 2.491, 3.867, 4.788, 5.093]}, "notes_on_the_results": {"remarks": ["HSE06's highest filled and lowest empty levels at Γ, which may be a defect's, lie 4.73, 4.55, 4.78, 5.01 eV apart in the cells. It puts the six levels on each side of the gap 1.08 eV further apart, on average, than r²SCAN does.", "Tauc's line is fitted to the cells' mean r²SCAN spectrum of independent electrons, raised by that much, where α is 30,000 to 200,000 cm⁻¹. α first reaches 10,000 cm⁻¹ at 5.10 eV and 100,000 cm⁻¹ at 5.80 eV.", "The cells' own indices are 2.063, 2.119, 2.123, 2.105, and those cells' mean density is 7.666 g/cm³."]}, "run_times": ["melt and quench on the learned potential PET-MAD-S 1.6 (with VASP's single points, to correct its pressure), 6 runs (96 to 102 atoms): 4,889 to 6,079 s each on 4 vCPUs (AMD EPYC).", "r²SCAN+rVV10 relaxation in VASP, 6 runs (96 to 102 atoms): 326 to 1,006 s each on 16 vCPUs (AMD EPYC).", "r²SCAN response to a field in VASP, 4 runs (98 to 102 atoms): 1,701 to 3,411 s each on 16 vCPUs (AMD EPYC).", "r²SCAN+rVV10 force constants in VASP, 4 runs (98 to 102 atoms): 578 to 1,000 s each on 16 vCPUs (AMD EPYC).", "r²SCAN+rVV10 elastic constants in VASP, 6 runs (96 to 102 atoms): 1,036 to 1,556 s each on 16 vCPUs (AMD EPYC).", "HSE06 levels in VASP, 4 runs (98 to 102 atoms): 296 to 450 s each on 16 vCPUs (AMD EPYC).", "r²SCAN optical spectrum in VASP, 4 runs (98 to 102 atoms): 888 to 1,417 s each on 16 vCPUs (AMD EPYC)."]}